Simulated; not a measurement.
{"formula": "V2WCr", "space_group": "Immm", "property": "orbital make-up of the electronic states", "method": {"name": "r²SCAN, with Löwdin's projections of the states", "program": "our DFT code", "known_error": "In our tests on 61 crystals, our DFT code and VASP agreed within 0.05 eV on a centre and 1 point on a share nine times in ten, but another choice of orbitals often changes a share by 10 to 60% of itself, and typically moves a centre by 0.1 eV, or by 0.3 for an early metal's d and 0.7 for a metal's p."}, "notes": ["Our DFT code projects the states on free atoms' orbitals, made orthogonal by Löwdin's method, and our own script averages over energy, so counts and shares are approximate.", "A shell's centre is the mean energy of the middle 80% of its filled states, over all its element's atoms, and its marks are the means around their 10% and 90% points. Its count includes its share of the bonds, so a formally empty shell has one too.", "Energies are from the Fermi level, and states are counted down to −17 eV. A shell may have gaps between its marks, so its centre is a mean and needn't be a level. Weight in a distant band can pull a mark far out, and the centre too.", "Densities of states are of both spins, and are converged to about 5%, except beside narrow peaks and in dips. Those at the Fermi level are averaged over about 0.1 eV, so beside a steep edge they take in its tail.", "The rest of the states lies in shells that aren't named, such as most elements' outer s, or in no orbital, as between the atoms. Most metals' empty p shells aren't projected on, so their neighbours' counts and shares take in part of that weight.", "These states are calculated without spin–orbit coupling, which would split W 5d.", "The remaining notes are on the crystal's structure and ground state.", "r²SCAN puts the magnetic metals Cr, Fe and Co too low in energy beside many of their compounds, so one that has been made can seem unstable, most of all where that element is among its competing phases."], "values": {"filled_shells": {"V 3d": {"electrons_per_atom": 3.9, "centre_eV": -1.53, "lower_mark_eV": -3.5, "upper_mark_eV": -0.3}, "W 5d": {"electrons_per_atom": 5.0, "centre_eV": -2.45, "lower_mark_eV": -4.0, "upper_mark_eV": -0.8}, "Cr 3d": {"electrons_per_atom": 5.2, "centre_eV": -1.69, "lower_mark_eV": -3.6, "upper_mark_eV": -0.5}}, "states_at_the_fermi_level_per_eV_per_atom": 0.97, "mean_states_per_eV_per_atom_in_ranges_from_the_fermi_level": {"−1.5 to 0 eV": 1.51, "−0.3 to 0 eV": 1.21, "0 to 0.3 eV": 0.67, "0 to 1.5 eV": 0.61}, "shares_at_the_fermi_level_percent": {"V 3d": 57, "Cr 3d": 17, "W 5d": 12, "the rest": 13}, "states_at_the_fermi_level_per_eV_per_atom_of_its_element": {"V 3d": 1.1, "W 5d": 0.47, "Cr 3d": 0.67}}, "structure": {"cell": {"a": 2.985, "b": 4.283, "c": 8.367}, "sites": [["V", "4i", 0, 0, 0.2573], ["W", "2b", 0, 0.5, 0.5], ["Cr", "2d", 0.5, 0, 0.5]], "relaxed_in": "r²SCAN", "starting_structure": "a calculated one, made by putting other elements into a structure from the Materials Project or the Crystallography Open Database and relaxing it with the learned potential PET-OMat"}, "ground_state": {"method": "r²SCAN", "program": "our DFT code", "energy_above_hull_meV_per_atom": 54, "magnetic_order": "none"}, "notes_on_the_results": {"notes": ["Within 1.5 eV of the Fermi level the density of states, per eV and atom and averaged over about 0.1 eV, is highest (1.79) at −0.80 eV. It stays above half of that from −2.28 to +0.03 eV, which reaches beyond those 1.5 eV. Within 1.5 eV of the Fermi level it is lowest (0.42) at +0.50 eV."]}, "run_times": {"this_property": ["Our DFT code, r²SCAN single point with density of states (4 atoms, 13×13×13 k-mesh, 23×23×23 k-mesh for the density of states): 21 s on 16 vCPUs (AMD EPYC)."]}}